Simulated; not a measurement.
{"formula": "Mg2In6Sn", "space_group": "C2/m", "property": "optical response and colour of a metal", "method": {"name": "r²SCAN", "program": "dft", "known_error": "In our tests on 21 metals, its reflectance near 633 nm missed the measured one by 4 percentage points in the median, but by 19 to 28 in copper, TiN and AuAl₂, and in an earlier test by 38 in VN."}, "notes": ["The spectrum is that of independent particles, without local fields or spin–orbit coupling. The free electrons' damping isn't calculated, but taken as 0.1 eV. The transitions between bands are smeared by 0.1 eV, and their lifetimes, which would smooth peaks and dips, are left out.", "A reflectance is a flat surface's at normal incidence, and the colour is that of its mirror reflection in daylight. They and ε are means over polarisations. The film is free-standing and has that mean ε, and the sunlight is AM1.5G. The sphere is far smaller than the wavelength, and a value for a range is a mean over photon energy.", "The lowest plasmon is taken as the first energy at which ε₁ rises through zero with an ε₂ under 2, or under 5 if that zero is sharp. The strongest peak of energy loss can lie far higher. Over 8 eV ε₁ often grazes zero, so the plasmon can be many eV wide, and another zero could have counted. Its energy hasn't been tested against measurement."], "caution": "The crystal's structure or ground state is in some doubt; see the notes after the results.", "structure": {"cell": {"a": 14.317, "b": 3.281, "c": 11.174, "beta": 118.61}, "sites": [["Mg", "4i", 0.3808, 0, 0.7454], ["In", "4i", 0.0348, 0, 0.6752], ["In", "4i", 0.2448, 0, 0.1162], ["In", "4i", 0.3242, 0, 0.4395], ["Sn", "2a", 0, 0, 0]], "relaxed_in": "r²SCAN", "starting_structure": "a calculated one from the Alexandria database"}, "values": {"unscreened_plasma_energy_of_free_electrons_eV": 6.73, "least_unscreened_plasma_energy_over_polarisations_eV": 5.9, "polarisation_of_plasmon_and_onset": "in the direction in which the crystal conducts best", "lowest_plasmon_eV": 11.42, "interband_onset_eV": null, "reflectance_percent": {"450 nm": 86, "550 nm": 86, "633 nm": 86, "650 nm": 85}, "permittivity_at_633_nm": {"ε1": -36, "ε2": 21}, "interband_ε2": {"0.5 eV": 195, "0.75 eV": 129, "1 eV": 76, "1.25 eV": 50, "1.5 eV": 35, "2 eV": 19, "3 eV": 5.8, "5 eV": 1.3}, "plasmonic_quality_−ε1/ε2_at_633_nm": 1.7, "colour_CIELAB": {"L*": 94, "a*": 0, "b*": 0, "C*": 0}, "sunlight_absorbed_by_an_opaque_piece_percent": 14, "daylight_through_a_10_nm_film_percent": 14, "width_of_hyperbolic_range_eV": 0.0, "absorption_of_a_small_sphere_in_water_um2_per_um3": {"400 to 700 nm": 5.2, "700 to 1350 nm": 1.3}, "mean_interband_ε2_from_800_to_2500_nm": 91}, "ground_state": {"method": "r²SCAN", "program": "dft", "energy_above_hull_meV_per_atom": 81, "magnetic_order": "none"}, "notes_on_the_results": {"notes": ["The free electrons' plasma energy is 6.73 eV (7.8 along b, 6.4 at 57° from c and 5.9 at 29° from a). The plasmon is given for light polarised in the direction in which the crystal conducts best. With the transitions between bands, the lowest plasmon lies at 11.42 eV, where that polarisation's ε₁ rises through zero and ε₂, with the free electrons' part, is 0.10.", "For light polarised in the direction in which the crystal conducts best, the ε₂ of the transitions between bands is already over 1 at 0.3 eV, the lowest energy that is looked at, so no onset is given. A clear window, in which it stays under 1 just above the plasmon, is looked for only where the plasmon lies under 5 eV.", "At 633 nm, depending on the polarisation, the reflectance runs from 83 to 89%, a contrast of 6 points.", "The absorption of a small sphere of it in water has no strong, clear peak between 0.5 and 5 eV, but rises to 111 μm² per μm³ by 5 eV. The sphere's plasmon needs ε₁ near −3.5 and a small ε₂.", "The remaining notes are on the crystal's structure and ground state.", "Another structure of this formula, one from Alexandria in space group P-1, lies 27 meV per atom below the crystal."]}, "run_times": {"this_property": ["r²SCAN single point with independent-particle optics (9 atoms, 300 k-points, 122 bands, k·p interpolation between the k-points): 59 s on 16 vCPUs (AMD EPYC)."]}}